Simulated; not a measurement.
{"property": "core-level binding energies and their shifts (XPS)", "surface": "hydroxylated wurtzite ZnO(0001), with 5.6 bridging OH per nm²", "species": "SiH4 (silane), after a reaction on the surface. It is split into SiH3 (bonded to the surface's O) and H (bonded to the surface's Zn). Within the adsorbate 1 Si–H bond opened. Within the slab 6 Zn–O and 1 O–H bonds opened and 1 O–H bond formed.", "structure_from": "r²SCAN+rVV10 in our DFT code relaxed it, after a search with a learned potential. That search was for the whole adsorbate and met this product on the way, so other products may lie lower, and the barrier to it wasn't calculated. In that functional it lies at -1.35 eV from the clean slab and the free adsorbate.", "series": ["Core levels of the products of the adsorption of the hydrides of Si, P, S and Cl on hydroxylated wurtzite ZnO(0001), with 5.6 bridging OH per nm², changing the element", "Core levels of the products of the adsorption of the chlorosilanes on hydroxylated wurtzite ZnO(0001), with 5.6 bridging OH per nm², changing the number of Cl", "Core levels of the products of the adsorption of the dimethylaminosilanes on hydroxylated wurtzite ZnO(0001), with 5.6 bridging OH per nm², changing the number of amino groups", "Core levels of the products of the adsorption of the compounds SiX4 on hydroxylated wurtzite ZnO(0001), with 5.6 bridging OH per nm², changing the ligands", "Core levels of the products of the adsorption of the compounds MH4 on hydroxylated wurtzite ZnO(0001), with 5.6 bridging OH per nm², changing the central atom M", "Core levels of the products of the adsorption of SiH4 on hydroxylated (0001) faces of semiconductors, changing the compound", "Core levels of the products of the adsorption of SiH4 on hydroxylated crystalline oxides, changing the oxide"], "slab": "The slab was cut from the bulk crystal, with 4 bilayers, of which the lowest 2 are held. It has one OH for every two top Zn, at places that were sought with the learned potential PET-MAD and ranked in r²SCAN+rVV10. Its back has H on half of the O, which fills its bands. Here its cell has 16 H, 54 O, 48 Zn and Si in all, on 1.08 nm², which makes 0.92 of the added species per nm². The slab is undoped, so the field of the crystal's spontaneous polarisation isn't screened by carriers.", "definition": "A binding energy is the energy that takes one electron out of that atom's core shell, with the other electrons relaxed and the nuclei held, as in the main line of an X-ray photoelectron spectrum (XPS). It counts from the clean face's vacuum level, with the substrate's own lines held where they are on the clean face, as spectra are aligned in practice. A measured spectrum counts from the sample's Fermi level, and so lies several eV lower, so it's the distances between the lines here, the substrate's included, that compare with one. A shift is this line less the other, so that a positive one is a higher binding energy. Its initial-state part is the change in the depth of the shell's Kohn–Sham level without a hole, and its final-state part is the rest, which is negative where the hole is better screened. Satellites, multiplets and vibrations are left out.", "method": "Plane-wave PAW DFT in VASP 6.6.1, in r²SCAN, HSE06 and PBEsol, all on that one structure, with a cutoff of 450 eV, real-space projectors, Gaussian smearing of 0.05 eV, the Γ point, and the Coulomb kernel cut off across the vacuum. The PAW files are H, O, Zn and Si_GW. Each energy is the difference of two self-consistent total energies, with and without the hole (ΔSCF). The hole is spherical and has no spin, and the rest of the core is frozen. The runs have no spin. The electron leaves the slab. Our own classical correction turns the thin slab, with a hole in every cell, into a thick solid with one hole. It treats the hole as a charge in a layered dielectric (after Komsa and Pasquarello, Phys. Rev. Lett. 110, 095505, 2013), whose permittivity is the slab's own answer to a field in r²SCAN. With a hole the bands' fillings are held, with few or no empty bands, so VASP's warnings of too few bands and of their order are expected. The energy is minimised until a step gains under 3 meV, or for at most 16 steps (twice, if those still gain over 30), in PBEsol from the ground state's orbitals, and then in each other functional from the last one's. That aims at the state which grows out of the ground state, though where the hole pulls an empty level down, electrons can drift into it. Charges are Bader's, from critic2, and count the hole's own. They're only a rough guide to a shift, since a hole makes its atom's basin swell, and the border between two atoms of one element moves easily. So a species' gain of Bader electrons overstates what the hole draws from the slab, most of all where its atom is bonded to the surface. A bond here is a distance within about 0.4 Å of the sum of two covalent radii. For H that is 0.3 Å, so a line's fragment may be named without an H that bridges to the surface.", "scale": "The calculation gives only differences, so each functional is made to match one measured line of each element, which no shift depends on: Si 2p3/2 at 107.1 eV in SiH4 gas (our estimate from the 107.3 eV that Ozaki et al., 2016 give for Si 2p, which we take for the doublet's centre); O 1s at 539.9 eV in H2O gas (as given by Ozaki et al., 2016); Zn 2p3/2 at 1021.8 eV from the Fermi level in zinc (as given by the X-Ray Data Booklet), with HSE06 made to match r²SCAN on ZnMe2 gas instead. ", "known_errors": "Our lab check was on OH, water and small molecules on oxides, half of them on TiO₂. r²SCAN missed 14 measured shifts between two lines of one element in one sample by 0.30 eV on average, or 11% of their mean size (HSE06 by 0.31 eV and PBEsol by 0.29 eV), and by 1.1 at most, and had the right sign in 14 of the 14 of 0.2 eV or more. It missed 4 distances between lines of unlike elements by 0.34 eV on average, or 0.16% (HSE06 by 0.26 eV and PBEsol by 0.53 eV), and by 0.5 at most. That met our own marks. It had no case like this one, with such a species on this sort of substrate, so these values' errors may be larger. The scale of Zn is set in a metallic crystal, and carries over to other materials less well. On such scales r²SCAN's binding energies of gases were off from measurements by -0.1 to +0.1 eV for Sn, -1.2 to -0.3 eV for Ti, -1.1 to -0.3 eV for Cr, +0.3 to +0.4 eV for Fe and +0.2 to +0.9 eV for Co (at most 0.3%), and no other element was tested. A distance between such a line and another element's has that error too, and shifts between like compounds should be surer. On the molecules by which we chose the PAW files, r²SCAN's shifts differed on average from those of all-electron PySCF, whose whole core relaxes, by 0.18 eV for Si (7%; 6 molecules; 0.11 eV in the final-state part alone), 0.03 eV for O (2%; 8 molecules; 0.05 eV in the final-state part alone) and 0.14 eV for Zn (6%; 3 molecules; 0.29 eV in the final-state part alone). In tests on a few insulators and semiconductors, a line moved by 0.03 eV on average and 0.16 at most with the holes twice as far apart, at the same coverage (21 holes, in PBEsol); by 0.03 eV on average and 0.10 at most with a thicker slab (9 holes, in PBEsol); by 0.01 eV on average and 0.08 at most with a finer k-mesh (15 holes, in PBEsol); by 0.03 eV on average and 0.13 at most with a cutoff of 600 eV and exact projectors (9 holes, in r²SCAN). Between our thin slabs of one compound, the distance of the substrate's own lines from each other varies by up to about 0.4 eV (0.7 in SrTiO₃). No shift of a surface species from a free molecule was checked against measurements, and such a one also has the error of the face's vacuum level. The lines are for this coverage, and include the field of the species in the other cells. In three PBEsol tests outside metals, a quarter of the coverage moved a line by 0.14 to 0.37 eV, or 14 to 27% of the species' change to the vacuum level. A line also depends on its structure: bonds 0.02 Å shorter moved one molecule's Hf 4f by 0.22 eV.", "not_calculated": "The lines of 2 further sorts of atom in or beside the species.", "substrate": {"about": "Its own lines are of a hole on one atom near the clean slab's middle, which is only 5 Å under its outermost atoms, moved by their initial-state shifts to the mean of that element's atoms there.", "doubt": "This polar slab has a field of its own, which tilted the inner levels by about 0.14 eV a bilayer in a PBEsol test of one ending. That lowers the top's lines against the substrate's own by roughly 0.2 eV, which isn't taken out, and can be most of a shift.", "binding_energy_eV": {"Zn 2p3/2": {"r²SCAN": 1024.07, "HSE06": 1024.06, "PBEsol": 1024.09}, "O 1s": {"r²SCAN": 533.28, "HSE06": 533.11, "PBEsol": 533.52}}, "standard_deviation_of_those_atoms'_levels_in_r²SCAN_eV": {"Zn": 0.13, "O": 0.07}, "electronic_permittivity_in_the_slab's_middle_in_r²SCAN": 4.6, "change_of_the_vacuum_level_from_the_clean_face's_in_r²SCAN_eV": 1.75}, "lines": [{"line": "Si 2p3/2", "atom": "Si1", "which_is": "Si in SiH3, bonded to 3 H, and to O of the surface", "atoms_like_it_with_itself": 1, "bond_lengths_ang": {"H": [1.48, 1.5, 1.51], "surface O": [1.61]}, "height_over_the_clean_face's_outermost_heavy_atom_ang": 1.6, "binding_energy_eV": {"r²SCAN": 103.88, "HSE06": 103.86, "PBEsol": 103.86}, "shifts": [{"from": "free SiH4's Si bonded to 4 H", "eV": {"r²SCAN": -3.22, "HSE06": -3.24, "PBEsol": -3.24}, "initial-state_part_in_r²SCAN_eV": -1.69, "final-state_part_in_r²SCAN_eV": -1.53}], "in_r²SCAN": {"bader_charge_without_and_with_the_hole_e": [2.78, 2.15], "species'_gain_of_bader_electrons_with_the_hole": 0.34, "correction_for_the_hole's_images_already_included_eV": 3.28}}, {"line": "O 1s", "atom": "O2", "which_is": "surface O bonded to Zn, and to Si of the species", "atoms_like_it_with_itself": 1, "bond_lengths_ang": {"Zn": [1.93], "species Si": [1.61]}, "hydrogen_bonds": ["accepted from O, 1.60 Å from the H"], "height_over_the_clean_face's_outermost_heavy_atom_ang": 0.6, "binding_energy_eV": {"r²SCAN": 533.51, "HSE06": 533.37, "PBEsol": 533.69}, "shifts": [{"from": "the substrate's own line", "eV": {"r²SCAN": 0.23, "HSE06": 0.26, "PBEsol": 0.16}, "initial-state_part_in_r²SCAN_eV": -0.74, "final-state_part_in_r²SCAN_eV": 0.97}], "in_r²SCAN": {"bader_charge_without_and_with_the_hole_e": [-1.5, -0.87], "correction_for_the_hole's_images_already_included_eV": 3.13}}, {"line": "Zn 2p3/2", "atom": "Zn3", "which_is": "surface Zn bonded to H and 3 O", "atoms_like_it_with_itself": 1, "bond_lengths_ang": {"H": [1.57], "O": [2.04, 2.04, 2.06]}, "height_over_the_clean_face's_outermost_heavy_atom_ang": -1.0, "binding_energy_eV": {"r²SCAN": 1024.0, "HSE06": 1023.93, "PBEsol": 1024.03}, "shifts": [{"from": "the substrate's own line", "eV": {"r²SCAN": -0.07, "HSE06": -0.13, "PBEsol": -0.06}, "initial-state_part_in_r²SCAN_eV": 0.08, "final-state_part_in_r²SCAN_eV": -0.15}], "in_r²SCAN": {"bader_charge_without_and_with_the_hole_e": [1.06, 1.65], "correction_for_the_hole's_images_already_included_eV": 2.86}}, {"line": "O 1s", "atom": "O4", "which_is": "surface O bonded to 2 H and Zn", "atoms_like_it_with_itself": 1, "bond_lengths_ang": {"H": [0.99, 1.01], "Zn": [2.02]}, "hydrogen_bonds": ["donated to O, 1.60 Å from the H", "donated to O, 1.76 Å from the H"], "height_over_the_clean_face's_outermost_heavy_atom_ang": 0.6, "binding_energy_eV": {"r²SCAN": 535.68, "HSE06": 535.62, "PBEsol": 535.67}, "shifts": [{"from": "the substrate's own line", "eV": {"r²SCAN": 2.41, "HSE06": 2.51, "PBEsol": 2.15}, "initial-state_part_in_r²SCAN_eV": 0.65, "final-state_part_in_r²SCAN_eV": 1.76}], "in_r²SCAN": {"bader_charge_without_and_with_the_hole_e": [-1.35, -0.9], "correction_for_the_hole's_images_already_included_eV": 3.05}}, {"line": "Zn 2p3/2", "atom": "Zn5", "which_is": "surface Zn bonded to 4 O", "atoms_like_it_with_itself": 1, "bond_lengths_ang": {"O": [1.93, 1.97, 1.98, 2.02]}, "height_over_the_clean_face's_outermost_heavy_atom_ang": -1.3, "binding_energy_eV": {"r²SCAN": 1024.1, "HSE06": 1024.1, "PBEsol": 1024.12}, "shifts": [{"from": "the substrate's own line", "eV": {"r²SCAN": 0.03, "HSE06": 0.04, "PBEsol": 0.03}, "initial-state_part_in_r²SCAN_eV": -0.16, "final-state_part_in_r²SCAN_eV": 0.19}], "in_r²SCAN": {"bader_charge_without_and_with_the_hole_e": [1.3, 1.89], "correction_for_the_hole's_images_already_included_eV": 2.86}}, {"line": "Zn 2p3/2", "atom": "Zn6", "which_is": "surface Zn bonded to 4 O", "atoms_like_it_with_itself": 2, "bond_lengths_ang": {"O": [1.97, 1.98, 2.0, 2.08]}, "height_over_the_clean_face's_outermost_heavy_atom_ang": -1.3, "binding_energy_eV": {"r²SCAN": 1024.67, "HSE06": 1024.71, "PBEsol": 1024.62}, "shifts": [{"from": "the substrate's own line", "eV": {"r²SCAN": 0.6, "HSE06": 0.65, "PBEsol": 0.54}, "initial-state_part_in_r²SCAN_eV": 0.36, "final-state_part_in_r²SCAN_eV": 0.24}], "in_r²SCAN": {"bader_charge_without_and_with_the_hole_e": [1.29, 1.86], "correction_for_the_hole's_images_already_included_eV": 2.82}}], "agreement_of_the_functionals": {"shifts_whose_sign_they_agree_on": 4, "shifts_whose_sign_they_disagree_on": 0, "other_shifts_within_0.1_eV_of_zero_in_one_or_more": 2, "their_mean_span": "0.11 eV, or 10% of the shifts' mean size"}, "clean_face's_top_atoms'_binding_energies_in_r²SCAN_eV": ["O bonded to H and 3 Zn, 0.0 Å deep: 534.63", "Zn bonded to 5 O, 1.1 Å deep: 1024.53", "Zn bonded to 4 O, 1.4 Å deep: 1024.38", "O bonded to 4 Zn, 1.7 Å deep: 533.29", "O bonded to 4 Zn, 2.1 Å deep: 533.06"], "structure": {"about": "In Å, with z along the outward normal. The atoms with lines are numbered, and the rest of the species and the slab's nearest atoms follow.", "cell_ang": [[11.174, 0.0, 0.0], [-5.587, 9.677, 0.0], [0.0, 0.0, 24.0]], "atoms": ["Si1 0.00 0.00 0.00", "O2 -1.26 -0.34 -0.95", "Zn3 -0.97 3.12 -2.59", "O4 -3.38 -1.83 -1.00", "Zn5 -1.03 -0.12 -2.85", "Zn6 -1.15 -3.48 -2.88", "H 0.65 -1.23 0.54", "H 1.08 0.69 -0.80", "H -0.31 0.89 1.15", "H -3.04 -2.76 -0.92", "H -2.58 -1.24 -0.85", "H -0.89 2.96 -1.02", "O -0.06 1.49 -3.43", "O -2.93 -3.22 -3.69", "O -0.12 -1.85 -3.35", "O -2.88 -0.12 -3.55", "O -0.07 -5.10 -3.32", "Zn -3.90 -1.69 -2.95", "O -0.10 4.81 -3.33", "O -2.81 3.10 -3.51", "O -2.41 -4.31 -1.44", "Zn 1.82 1.55 -2.88", "H -2.10 4.50 -0.92", "H 3.45 1.60 -0.68", "O 3.54 1.61 -1.64", "H -2.14 -4.88 -0.71", "H -2.38 7.88 -0.68", "O -2.51 5.25 -1.37", "Zn 1.80 4.86 -2.91", "Zn -0.08 -5.00 -5.35", "Zn -0.10 -1.78 -5.36", "Zn -0.10 1.50 -5.39", "O -1.01 -3.39 -6.05"]}, "run_times": ["the ground state of a slab in VASP, in PBEsol and then r²SCAN and then HSE06, with its answer to a field (119 atoms): 2,194 s on 16 vCPUs (Intel Xeon).", "a core hole of a slab in VASP, in PBEsol and then r²SCAN and then HSE06, 6 runs (119 atoms): 969 to 2,106 s each on 16 vCPUs (AMD EPYC, Intel Xeon)."]}